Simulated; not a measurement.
{"formula": "CeFe2Al8", "space_group": "Pbam", "property": "electric field gradients and quadrupole couplings", "method": {"name": "r²SCAN", "program": "dft", "known_error": "In our tests on 74 crystals, none a known magnet or with a U, 83 quadrupole couplings lay typically 10% from the measured ones, but small ones can be far off, and in four salts with nearly degenerate d orbitals Fe's Mössbauer splittings were mostly 1.6 to 3 times too large."}, "notes": ["The gradients are for atoms at rest. Vzz is the tensor's principal value of largest size. A coupling is the size of eQVzz/h, for the isotope's tabulated quadrupole moment Q (Stone, IAEA, INDC(NDS)-0833, 2021). A site's number counts its element's sites in the structure's order.", "Spin–orbit coupling is left out, which can move the gradients at and beside Ce. In our tests it moved some heavy elements' by next to nothing, and Bi's in Bi₂Se₃ by over half.", "The gradients are those of the magnetic state, whose order, uneven filling of the orbitals or slight distortion can give a site a gradient or an asymmetry that the structure's symmetry forbids. Where it makes a site's atoms differ, the largest is given. An NQR line leaves out the hyperfine field of that order, which would split it.", "The remaining notes are on the crystal's structure and ground state.", "r²SCAN leaves the 4f electron of trivalent Ce at the Fermi level, which can make an insulator a metal. A partly filled 4f shell has several states in r²SCAN, and a calculation can end in one that is up to 0.1 eV per atom above the lowest.", "r²SCAN can give a metal moments that are too large, or that the real one lacks, and can choose the wrong order."], "caution": "Some of these results are doubtful; see the notes after them.", "structure": {"cell": {"a": 12.427, "b": 14.266, "c": 4.042}, "sites": [["Ce", "4g", 0.1602, 0.1805, 0], ["Fe", "4g", 0.032, 0.587, 0], ["Fe", "4g", 0.1482, 0.9012, 0], ["Al", "2a", 0, 0, 0], ["Al", "2d", 0, 0.5, 0.5], ["Al", "4g", 0.0925, 0.7453, 0], ["Al", "4g", 0.1679, 0.4532, 0], ["Al", "4h", 0.0247, 0.8677, 0.5], ["Al", "4h", 0.0488, 0.3205, 0.5], ["Al", "4h", 0.1589, 0.6211, 0.5], ["Al", "4h", 0.1668, 0.0065, 0.5], ["Al", "4h", 0.2324, 0.8265, 0.5]], "relaxed_in": "r²SCAN", "starting_structure": "a calculated one from the Materials Project"}, "values": {"sites": {"Ce": {"Vzz_1e21_V_per_m2": null}, "Fe1": {"Vzz_1e21_V_per_m2": -2.2, "asymmetry": 0.58}, "Fe2": {"Vzz_1e21_V_per_m2": -3.36, "asymmetry": 0.22}, "Al1": {"Vzz_1e21_V_per_m2": -4.78, "asymmetry": 0.08, "Vzz_axis": "towards a neighbouring Fe", "isotope": "27Al", "quadrupole_coupling_size_MHz": 16.9, "highest_NQR_line_MHz": 5.07}, "Al2": {"Vzz_1e21_V_per_m2": 4.83, "asymmetry": 0.62, "Vzz_axis": "at 89° to its shortest bond (to Fe)", "isotope": "27Al", "quadrupole_coupling_size_MHz": 17.1, "highest_NQR_line_MHz": 4.83}, "Al3": {"Vzz_1e21_V_per_m2": -4.2, "asymmetry": 0.15, "Vzz_axis": "towards a neighbouring Fe", "isotope": "27Al", "quadrupole_coupling_size_MHz": 14.9, "highest_NQR_line_MHz": 4.44}, "Al4": {"Vzz_1e21_V_per_m2": -5.01, "asymmetry": 0.17, "Vzz_axis": "towards a neighbouring Fe", "isotope": "27Al", "quadrupole_coupling_size_MHz": 17.8, "highest_NQR_line_MHz": 5.3}, "Al5": {"Vzz_1e21_V_per_m2": 1.92, "asymmetry": 0.28, "Vzz_axis": "at 89° to its shortest bond (to Fe)", "isotope": "27Al", "quadrupole_coupling_size_MHz": 6.82, "highest_NQR_line_MHz": 2.01}, "Al6": {"Vzz_1e21_V_per_m2": 1.25, "asymmetry": 0.62, "Vzz_axis": "at 89° to its shortest bond (to Fe)", "isotope": "27Al", "quadrupole_coupling_size_MHz": 4.42, "highest_NQR_line_MHz": 1.25}, "Al7": {"Vzz_1e21_V_per_m2": 1.7, "asymmetry": 0.4, "Vzz_axis": "at 84° to its shortest bond (to Fe)", "isotope": "27Al", "quadrupole_coupling_size_MHz": 6.04, "highest_NQR_line_MHz": 1.76}, "Al8": {"Vzz_1e21_V_per_m2": 2.5, "asymmetry": 0.12, "Vzz_axis": "at 86° to its shortest bond (to Fe)", "isotope": "27Al", "quadrupole_coupling_size_MHz": 8.86, "highest_NQR_line_MHz": 2.65}, "Al9": {"Vzz_1e21_V_per_m2": 2.99, "asymmetry": 0.09, "Vzz_axis": "at 85° to its shortest bond (to Fe)", "isotope": "27Al", "quadrupole_coupling_size_MHz": 10.6, "highest_NQR_line_MHz": 3.17}}}, "ground_state": {"method": "r²SCAN", "program": "dft", "energy_above_hull_meV_per_atom": 0, "magnetic_order": "antiferromagnetic"}, "notes_on_the_results": {"notes": ["In 10²¹ V/m², Vzz comes out as −8.9 (asymmetry 0.47) at Ce. That isn't given as a value, since the f shell may be partly filled, and this calculation can't be relied on for which of its orbitals are filled.", "By Löwdin's projections, Al1's p orbital along the axis of Vzz holds 0.84 electrons, and the two across it 0.67 each on average; Al2's p orbital along the axis of Vzz holds 0.62 electrons, and the two across it 0.85 each on average; Al4's p orbital along the axis of Vzz holds 0.85 electrons, and the two across it 0.60 each on average. These counts move charge from anions to cations, so they compare only between sites with like neighbours, and to about 0.03 electron. In our tests such counts followed large changes of a gradient, but not always those of about 10%.", "At Fe1 and Fe2, a coarser mesh of k-points may change the gradient by up to a quarter, or by 0.04 × 10²¹ V/m² where it is small."]}, "run_times": {"this_property": ["r²SCAN single point with electric field gradients, 2 runs (88 atoms, spin-polarised): 19 min (54 k-points) and 54 min (90 k-points) on 32 vCPUs.", "r²SCAN single point (88 atoms, 72 k-points, spin-polarised): 31 min on 32 vCPUs (Intel Xeon).", "Together these used 55 vCPU-hours."]}}